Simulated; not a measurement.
{"formula": "Hf2MnZn", "space_group": "P4/mmm", "property": "surface energy and work function", "of": {"face": "(0 0 1)", "terminations": ["Hf, with Mn at 1.51 Å beneath it as cut", "Zn, with Hf at 1.74 Å beneath it as cut"]}, "method": {"name": "r²SCAN on a slab", "program": "dft", "known_error": "In our r²SCAN tests, work functions were 0.2 eV too low on average and up to 0.7 (37 faces of 16 crystals), and five elements' mean surface energies within 21% of measurement; compounds' are untested."}, "notes": ["The slab has no spin, so any moment that Mn would take up at the face is left out.", "The surface stress is rough: in our test on one face of a metal, it went from 0.8 to 1.9 N/m with the mesh and the thickness.", "The cut breaks 38.8 Hf–Zn (2.86 Å), 9.7 Hf–Hf (3.49 Å) and 9.7 Mn–Zn (3.25 Å) bonds per nm², for the two new faces together.", "The slab's two sides differ, so its energy and stress are their means, and any pair of numbers is in the order of the terminations.", "The slab is bare and stoichiometric. A learned potential (PET-OMat) chose its cut and starting positions, from which r²SCAN relaxed it, with its middle held. A reconstruction may have been missed, and no other thickness was tried.", "The values leave out spin–orbit coupling."], "caution": "The crystal's structure or ground state is in some doubt; see the notes after the results.", "values": {"mean_surface_energy_J_per_m2": 1.79, "work_function_eV": [3.61, 4.21], "mean_tensile_surface_stress_averaged_over_directions_N_per_m": 3.6, "outer_atoms_move_out_from_slab_middle_A": [{"Hf": -0.03}, {"Zn": 0.05}]}, "structure": {"cell": {"a": 3.211, "c": 6.497}, "sites": [["Hf", "2g", 0, 0, 0.2318], ["Mn", "1c", 0.5, 0.5, 0], ["Zn", "1d", 0.5, 0.5, 0.5]], "relaxed_in": "r²SCAN", "starting_structure": "a calculated one from the Open Quantum Materials Database", "slab": {"atoms": 8, "thickness_A": 13.0, "surface_cell": {"a": 3.21, "b": 3.21, "gamma": 90.0}}}, "ground_state": {"method": "r²SCAN", "program": "dft", "energy_above_hull_meV_per_atom": 50, "magnetic_order": "none"}, "notes_on_the_results": {"notes": ["The remaining notes are on the crystal's structure and ground state.", "Learned potentials relaxed some other structures of this formula and put them higher, and DFT didn't calculate them, so one may still be lower."]}, "run_times": {"this_property": ["The learned potential PET-OMat, first guess at the structure, which DFT may not use (4 atoms): 13 s on 4 vCPUs (AMD EPYC).", "The learned potential PET-OMat, screening and relaxations of candidate slabs, 3 runs (at most 112 atoms): from 34 s (1 face) to 2.2 min (14 faces) on 16 vCPUs (AMD EPYC), summing to 3.5 min.", "r²SCAN relaxation in a fixed cell (8 atoms, 144 k-points, cell with vacuum, 5 steps): 39 s on 4 vCPUs (Intel Xeon).", "r²SCAN relaxation in a fixed cell, 2 runs (cell with vacuum): 52 s (28 atoms, 48 k-points, 4 steps) and 63 s (20 atoms, 72 k-points, 5 steps) on 16 vCPUs (AMD EPYC).", "r²SCAN single point, 4 runs: from 23 s (4 atoms, 2,890 k-points) to 58 s (4 atoms, 2,958 k-points) on 4 vCPUs (Intel Xeon), summing to 2.9 min.", "r²SCAN single point, 2 runs (cell with vacuum): 55 s (20 atoms, 153 k-points) and 65 s (28 atoms, 102 k-points) on 16 vCPUs.", "Together these used 2.2 vCPU-hours.", "These runs were for 3 cuts of its faces together."]}}